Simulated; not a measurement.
{"formula": "RbBiCuCl6", "space_group": "C2", "property": "Bader charges", "method": {"name": "r²SCAN+U+rVV10 (U = 3 eV on Cu), with Bader's analysis of the density", "program": "our DFT code", "known_error": "In our tests on over 100 crystals, our DFT code's and VASP's mean charges of an element differed by 0.01 e in the median, and by about 0.3 e at most, in perchlorates, where our DFT code's match a calculation with all the electrons."}, "notes": ["Sites are numbered by element in the order of the structure's list, and are given only where an element's atoms differ by 0.05 e or more.", "A Bader charge is not an oxidation state: in a salt it's usually smaller, and in an alloy it also counts how the atoms share the space.", "Our own script averages the atoms' charges, and gives any maximum of the density on a bond between two like atoms of a non-metal or metalloid to those atoms.", "The values leave out spin–orbit coupling.", "The remaining notes are on the crystal's structure and ground state.", "In our tests on five chlorides and bromides, the gap in r²SCAN with a U was up to 1.5 eV too narrow.", "r²SCAN+U+rVV10 can choose the wrong magnetic order, or give one to a crystal that really has none.", "Where Cu is beyond divalent, the gap and the moments can be false: r²SCAN with a U gave both to LaCuO₃, whose films are paramagnetic metals (Wang et al., arXiv:2504.07369, 2025)."], "caution": "The crystal's structure or ground state is in some doubt; see the notes after the results.", "structure": {"cell": {"a": 6.992, "b": 11.233, "c": 7.036, "beta": 94.94}, "sites": [["Rb", "2a", 0, 0, 0], ["Bi", "2b", 0, 0.6572, 0.5], ["Cu", "2b", 0, 0.3125, 0.5], ["Cl", "4c", 0.1268, 0.4551, 0.7075], ["Cl", "4c", 0.1688, 0.1685, 0.6816], ["Cl", "4c", 0.1937, 0.7962, 0.7464]], "relaxed_in": "r²SCAN+U+rVV10 (U = 3 eV on Cu)", "starting_structure": "a calculated one from the Alexandria database"}, "values": {"mean_charges_e": {"Rb": 0.89, "Bi": 1.76, "Cu": 1.04, "Cl": -0.61}, "charges_of_unlike_sites_e": {"Cl1": -0.6, "Cl2": -0.59, "Cl3": -0.65}, "mean_basin_volumes_Å3": {"Rb": 28.9, "Bi": 20.6, "Cu": 11.1, "Cl": 33.3}}, "ground_state": {"method": "r²SCAN+U+rVV10", "program": "our DFT code", "energy_above_hull_meV_per_atom": 53, "magnetic_order": "ferromagnetic", "kind_of_order_is_decided_in_this_method": false}, "notes_on_the_results": {"notes": ["The basins leave out 5% of the cell, where the density is under 0.001 electrons per bohr³.", "The remaining notes are on the crystal's structure and ground state.", "The magnetic order is undecided, since the lowest states are too close to rank with confidence.", "The gap depends on the order: in r²SCAN+U+rVV10 and on the same k-points, another state, with opposed spins and no net moment, has a gap that is 0.10 eV wider."]}, "run_times": {"this_property": ["Our DFT code, r²SCAN+U+rVV10 single point with Bader charges (9 atoms, 160 k-points, spin-polarised): 53 s on 16 vCPUs (Intel Xeon)."]}}